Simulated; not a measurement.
{"formula": "SmPO4", "space_group": "P6_422", "property": "second-order optical susceptibility", "method": {"name": "the symmetry of the structure as r²SCAN relaxed it, within 0.03 Å", "program": "our DFT code", "known_error": "It is exact for that structure, but the relaxation can lose a weak distortion, and can't find one that the starting structure's symmetry forbids."}, "notes": ["It is zero at low frequency, since the point group allows only d₁₄ = −d₂₅, which Kleinman's symmetry forbids there. At higher frequencies d₁₄ needn't be zero.", "The remaining notes are on the crystal's structure and ground state.", "A real form can lie above another if it is made at high pressure or temperature. DFT can also misrank two forms, as r²SCAN puts rutile above anatase, and hcp Co above bcc.", "Sm is calculated as trivalent, with its 4f electrons held in the core, so their moment and levels are left out. Its PAW file is pslibrary's, regenerated with an added f projector that was set by agreement with VASP.", "Sm's empty 4f level may really lie below the conduction band, and narrow the gap.", "The gap in r²SCAN is usually too narrow, unless a real 4f level lies inside it."], "structure": {"cell": {"a": 7.033, "c": 6.299}, "sites": [["Sm", "3c", 0.5, 0, 0], ["P", "3d", 0.5, 0, 0.5], ["O", "12k", 0.1382, 0.4454, 0.6832]], "relaxed_in": "r²SCAN", "starting_structure": "a measured one from the Crystallography Open Database"}, "values": {"powder_d_pm_per_V": 0.0, "largest_d_with_pump_and_harmonic_polarised_alike_pm_per_V": 0.0}, "ground_state": {"method": "r²SCAN", "program": "our DFT code", "energy_above_hull_meV_per_atom": 28, "magnetic_order_without_4f_moments": "none"}, "notes_on_the_results": {"notes": ["The remaining notes are on the crystal's structure and ground state.", "The crystal's relaxation began in space group P3_121 with 18 atoms in the primitive cell, and ended within 0.03 Å of the higher symmetry of space group P6_422.", "The crystal lies 28 meV per atom above another structure of this formula, a measured one (COD 9001651) in space group P2_1/c."]}}